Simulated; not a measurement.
{"formula": "CaAl2Si2O7(OH)2·H2O", "space_group": "Cmcm", "property": "the elastic constants, and the bulk, shear and Young's moduli", "method": {"name": "small strains, starting from the crystal as relaxed in PBEsol", "program": "our DFT code", "run_in": "PBEsol", "as_run": ["Our DFT code strained the relaxed crystal, in PBEsol."], "in_general": "The cell is strained slightly along each independent direction, its atoms are relaxed, and the elastic constants are read from the stresses, in the ground state's own method and magnetic order. The moduli are Hill's means for a dense polycrystal at 0 K. They say how a perfect crystal gives at first, and nothing of when it yields or breaks. Our DFT code, VASP or ABINIT gives the forces and stresses, and our own scripts fit the constants to them. Outside our DFT code they also relax the atoms, and they correct VASP's stress for its cutoff."}, "notes": ["Our DFT code strained the relaxed crystal, in PBEsol."], "caution": "Some of these results are doubtful; see the notes after them.", "structure": {"cell": {"a": 5.824, "b": 8.826, "c": 13.116}, "sites": [["Ca", "4c", 0, 0.1644, 0.25], ["Al", "8d", 0.25, 0.25, 0], ["H", "8f", 0, 0.0323, 0.5649], ["H", "8f", 0, 0.1613, 0.6864], ["Si", "8f", 0, 0.4823, 0.6325], ["O", "4c", 0, 0.4484, 0.25], ["O", "4c", 0, 0.899, 0.25], ["O", "8f", 0, 0.1423, 0.5537], ["O", "8f", 0, 0.36, 0.0643], ["O", "16h", 0.2315, 0.382, 0.6156]], "relaxed_in": "PBEsol", "starting_structure": "a measured one from the Crystallography Open Database"}, "values": {"bulk_modulus_in_GPa": null, "shear_modulus_in_GPa": null, "Young's_modulus_in_GPa": null}, "notes_on_the_results": {"notes": ["Stiffness: a strain of about 1% moves atoms by up to 0.28 Å, too far for the stresses to be taken as linear in it, so there are no reliable elastic constants. The crystal is very soft along that motion, or unstable. Atoms of the site O2 move furthest, one of them roughly along a, under the strain ε₃ = −1%, ε₆ = +1.5% (x along a and y in the plane of a and b).", "A linear fit to the stresses all the same gives, in GPa, C₁₁ = 226, C₁₂ = 61.8, C₁₃ = 65.7, C₂₂ = 219, C₂₃ = 75.5, C₃₃ = 280, C₄₄ = 58.0, C₅₅ = 59.4, C₆₆ = −54.1 (atoms relaxed under strains of about 1%, x along a and y in the plane of a and b). By those the crystal would be mechanically unstable. These numbers may be far off, and don't count as results."]}, "run_times": {"this_calculation": ["Our DFT code, PBEsol relaxation in a fixed cell for the elastic constants, 6 runs (38 atoms, 64 k-points): from 13 s (6 steps) to 43 s (7 steps) on 16 vCPUs, summing to 2.5 min."]}}